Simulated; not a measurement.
{"formula": "Mg4B6O13", "space_group": "I-43m", "property": "spin–orbit splittings at the band edges", "method": {"name": "r²SCAN with spin–orbit coupling", "program": "dft", "known_error": "In our tests on 11 semiconductors with no atom heavier than tellurium, r²SCAN's split-off energies were typically 5% under the measured ones (in Carrier and Wei, arXiv:cond-mat/0403409), while its gaps are usually too narrow, and its spin splittings have had only one test against measurement (Sakano et al., arXiv:1205.3005)."}, "notes": ["The bands, and so the gap, were made self-consistent with spin–orbit coupling, with no atom moved.", "The remaining notes are on the crystal's structure and ground state.", "The gap in r²SCAN is typically 20 to 30% too narrow, by our tests."], "structure": {"cell": {"a": 7.48}, "sites": [["Mg", "8c", 0.1552, 0.1552, 0.1552], ["B", "12d", 0.25, 0.5, 0], ["O", "2a", 0, 0, 0], ["O", "24g", 0.1408, 0.1408, 0.4164]], "relaxed_in": "r²SCAN", "starting_structure": "a guess, made by putting other elements into another crystal's structure, and relaxing or resizing it with learned potentials"}, "values": {"r²SCAN_gap_without_the_coupling_eV": 5.57, "r²SCAN_gap_with_the_coupling_eV": 5.57, "valence_top_at": "N", "conduction_bottom_at": "Γ", "valence_spin_splitting_meV": 0, "valence_spin_splitting_coefficient_α_eV_Å": "under 0.05", "conduction_spin_splitting_meV": 0, "conduction_spin_splitting_coefficient_α_eV_Å": "under 0.05"}, "ground_state": {"method": "r²SCAN", "program": "dft", "energy_above_hull_meV_per_atom": 19, "magnetic_order": "none"}, "notes_on_the_results": {"notes": ["Without the coupling, neither edge is a threefold level that lies clear of the other bands, so no split-off energy is given.", "Spins at the valence edge: the band's two branches lie within 1 meV of each other. Near N they have no splitting that is linear in k, or one with a coefficient under 0.05 eV Å.", "Spins at the conduction edge: the band's two branches lie within 1 meV of each other. Near Γ they have no splitting that is linear in k, or one with a coefficient under 0.05 eV Å."]}, "run_times": {"this_property": ["r²SCAN+SOC single point with band energies (23 atoms, 4×4×4 k-mesh, with a search for the band edges over many further k-points): 28 s on 16 vCPUs (AMD EPYC)."]}}